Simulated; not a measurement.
{"formula": "MgTiIr4Zn2", "space_group": "P4/mmm", "property": "plasma frequency and Fermi velocity", "method": {"name": "r²SCAN", "program": "The DFT code and BoltzTraP2 26.3.1", "known_error": "In our tests on 28 metals, its plasma frequencies missed the measured ones by 13% in the median and were mostly too high, most of all in the magnets Fe and FeSn, at 1.7 and 2.6 times the measured."}, "notes": ["BoltzTraP2 interpolated the bands from 180 irreducible k-points. The sums over the Fermi surface are at 300 K, without spin–orbit coupling. The plasma frequency is Drude's, unscreened. All electrons are taken to have one mean free path λ, which isn't calculated. Correlations that make electrons heavier are left out."], "structure": {"cell": {"a": 4.298, "c": 6.083}, "sites": [["Mg", "1a", 0, 0, 0], ["Ti", "1d", 0.5, 0.5, 0.5], ["Ir", "4i", 0, 0.5, 0.2527], ["Zn", "1b", 0, 0, 0.5], ["Zn", "1c", 0.5, 0.5, 0]], "relaxed_in": "r²SCAN", "starting_structure": "a calculated one from the Open Quantum Materials Database"}, "values": {"plasma_frequency_eV": 5.49, "rms_fermi_velocity_1e5_m_per_s": 6.89, "resistivity_times_mean_free_path_1e-16_ohm_m2": 11.9}, "ground_state": {"method": "r²SCAN", "program": "dft", "energy_above_hull_meV_per_atom": 31, "magnetic_order": "none"}, "notes_on_the_results": {"notes": ["On their own k-mesh, these sums have 0.34 states per eV and atom at the Fermi level.", "The resistivity times λ is 11.8 × 10⁻¹⁶ Ω m² in the ab plane and 12.3 along c, with a harmonic mean of 11.9."]}, "run_times": {"this_property": ["r²SCAN single point with band energies, 2 runs (8 atoms, 392 k-points): 16 s (bands at 75 k-points) and 26 s (bands at 180 k-points) on 4 vCPUs (Intel Xeon).", "r²SCAN single point with band energies (8 atoms, 392 k-points, bands at 320 k-points): 10 s on 16 vCPUs (Intel Xeon).", "BoltzTraP2, band interpolation and Boltzmann transport, 2 runs (8 atoms, 6 bands): 11 s (180 irreducible k-points) and 19 s (75 irreducible k-points) on 4 vCPUs (Intel Xeon).", "Together these used 7.5 vCPU-minutes."]}}